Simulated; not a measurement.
{"formula": "KCu2TaSe4", "space_group": "Ama2", "property": "spin–orbit splittings at the band edges", "method": {"name": "r²SCAN with spin–orbit coupling", "program": "dft", "known_error": "In our tests on 11 semiconductors with no atom heavier than tellurium, r²SCAN's split-off energies were typically 5% under the measured ones (in Carrier and Wei, arXiv:cond-mat/0403409), while its gaps are usually too narrow, and its spin splittings have had only one test against measurement (Sakano et al., arXiv:1205.3005)."}, "notes": ["The bands, and so the gap, were made self-consistent with spin–orbit coupling, with no atom moved.", "Coordinates of k are in the reciprocal axes of the conventional cell.", "The remaining notes are on the crystal's structure and ground state.", "r²SCAN+rVV10 puts Cu's and Ag's filled d levels too high, so such a compound's gap is typically 0.6 to 1.1 eV too narrow, and can close."], "structure": {"cell": {"a": 7.635, "b": 18.838, "c": 5.633}, "sites": [["K", "4b", 0.25, 0.1825, 0], ["Cu", "4a", 0, 0, 0.2606], ["Cu", "4b", 0.25, 0.3926, 0.243], ["Ta", "4b", 0.25, 0.3902, 0.743], ["Se", "4b", 0.25, 0.2871, 0.492], ["Se", "4b", 0.25, 0.4972, 0.4941], ["Se", "8c", 0.0084, 0.1081, 0.4924]], "relaxed_in": "r²SCAN+rVV10", "starting_structure": "a measured one from the Crystallography Open Database"}, "values": {"r²SCAN_gap_without_the_coupling_eV": 1.84, "r²SCAN_gap_with_the_coupling_eV": 1.82, "valence_top_at": "zone-boundary point k = (0, 1, 0)", "conduction_bottom_at": "near k = (0.04, 0.02, 0.48)", "valence_spin_splitting_meV": 0, "valence_spin_splitting_coefficient_α_eV_Å": "under 0.05", "conduction_spin_splitting_meV": 22}, "ground_state": {"method": "r²SCAN+rVV10", "program": "dft", "energy_above_hull_meV_per_atom": 0, "magnetic_order": "none"}, "notes_on_the_results": {"notes": ["Without the coupling, neither edge is a threefold level that lies clear of the other bands, so no split-off energy is given.", "Spins at the valence edge: the band's two branches lie within 1 meV of each other. Near the zone-boundary point k = (0, 1, 0) they have no splitting that is linear in k, or one with a coefficient under 0.05 eV Å. The fit gives about 0.013, which is too small to be resolved here.", "Spins at the conduction edge: the band's two branches lie 22 meV apart. The edge lies 0.165 Å⁻¹ from the zone-boundary point k = (0, 0.5, 0.5), where time reversal makes them meet, and 13 meV lower than the band there. Near that point they part by 2αk, with α of 0.32 eV Å along [1 0 0], 0.11 roughly along [0 0 1], and next to nothing at right angles to both. But the edge lies in a direction in which they part far less, so it has been moved by something else, and no linear coefficient describes it."]}, "run_times": {"this_property": ["r²SCAN single point, 2 runs (16 atoms): 18 s (24 k-points) and 44 s (120 k-points) on 4 vCPUs (AMD EPYC).", "r²SCAN single point with band energies (16 atoms, 24 k-points, bands at 50 k-points): 23 s on 16 vCPUs (AMD EPYC).", "r²SCAN single point with band energies (16 atoms, 24 k-points, bands at 18 k-points): 42 s on 4 vCPUs (AMD EPYC).", "r²SCAN+SOC single point with band energies (16 atoms, 24 k-points, with a search for the band edges over many further k-points): 2.4 min on 16 vCPUs (AMD EPYC).", "Together these used 51 vCPU-minutes."]}}